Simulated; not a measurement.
{"formula": "Cr3Ge", "space_group": "Pm-3n", "property": "surface energy and work function", "of": {"face": "(1 1 0)", "termination": "half a plane of Ge, with Cr at 0.83 Å beneath it as cut"}, "method": {"name": "r²SCAN on a slab", "program": "dft", "known_error": "In our r²SCAN tests on four faces of Fe and Ni, work functions were 0.25 to 1.0 eV too low, and Fe's mean surface energy matched measurement; other magnets' are untested."}, "notes": ["The slab was started in the crystal's magnetic order, and no other was tried at the face.", "The surface stress is rough: in our test on one face of a metal, it went from 0.8 to 1.9 N/m with the mesh and the thickness.", "The moments are sizes, for each element's outermost atoms, however deep those lie. Each is within a sphere whose radius is about 0.4 of its atom's shortest bond, so a change in that bond at the face changes the value by that alone.", "The cut leaves half of one plane on each side, and a face that ends in a whole plane can have very different values.", "The cut breaks 38.7 Cr–Ge (2.60 to 2.63 Å) and 32.2 Cr–Cr (2.34 to 2.88 Å) bonds per nm², for the two new faces together.", "The slab is bare and stoichiometric. A learned potential (PET-OMat) chose its cut and starting positions, from which r²SCAN relaxed it. A reconstruction may have been missed, and no other thickness was tried.", "The remaining notes are on the crystal's structure and ground state.", "r²SCAN puts the magnetic metals Cr, Fe and Co too low in energy beside many of their compounds, so one that has been made can seem unstable, most of all where that element is among its competing phases.", "r²SCAN can give a metal moments that are too large, or that the real one lacks, and can choose the wrong order."], "caution": "The crystal's structure or ground state is in some doubt; see the notes after the results.", "values": {"surface_energy_J_per_m2": 1.69, "work_function_eV": 4.59, "tensile_surface_stress_averaged_over_directions_N_per_m": -0.6, "outer_atoms_move_out_from_slab_middle_A": {"Ge": 0.06}, "moment_within_spheres_of_topmost_atoms_μB": {"Cr": 3.24}, "their_moment_within_spheres_in_the_crystal_μB": {"Cr": 2.05}}, "structure": {"cell": {"a": 4.676}, "sites": [["Cr", "6c", 0.25, 0, 0.5], ["Ge", "2a", 0, 0, 0]], "relaxed_in": "r²SCAN", "starting_structure": "a calculated one from the Materials Project", "slab": {"atoms": 32, "thickness_A": 13.2, "surface_cell": {"a": 4.68, "b": 6.64, "gamma": 90.6}}}, "ground_state": {"method": "r²SCAN", "program": "dft", "energy_above_hull_meV_per_atom": 37, "magnetic_order": "antiferromagnetic"}, "notes_on_the_results": {"notes": ["Another cut of this face gives 1.71 J/m², as the mean of its two sides.", "Another cut of this face gives 1.77 J/m², as the mean of its two sides.", "The remaining notes are on the crystal's structure and ground state.", "In its magnetic order, a distortion strains the crystal by up to 0.8% and shifts atoms by up to 0.01 Å, which is averaged out in the structure that is given."]}, "run_times": {"this_property": ["The learned potential PET-OMat, first guess at the structure, which DFT may not use (8 atoms): 8 s on 4 vCPUs (Intel Xeon).", "The learned potential PET-OMat, screening and relaxations of candidate slabs, 3 runs (at most 96 atoms): from 40 s (1 face) to 2.8 min (8 faces) on 16 vCPUs (AMD EPYC), summing to 4.3 min.", "r²SCAN relaxation in a fixed cell, 6 runs (spin-polarised, cell with vacuum): from 9.3 min (24 atoms, 64 k-points, 7 steps) to 2.0 h (48 atoms, 36 k-points, 9 steps) on 16 vCPUs, summing to 6.0 h.", "r²SCAN single point, 10 runs (spin-polarised): from 3.5 min (8 atoms, 2,016 k-points) to 36 min (32 atoms, 108 k-points, cell with vacuum) on 16 vCPUs, summing to 2.3 h.", "r²SCAN single point (64 atoms, 60 k-points, spin-polarised, cell with vacuum): 38 min on 32 vCPUs (AMD EPYC).", "Together these used 153 vCPU-hours.", "These runs were for 6 cuts of its faces together."]}}